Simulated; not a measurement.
{"series": "Core levels after adsorption of the hydrogen halides on bare Ru(0001)", "what_changes": "the halogen", "about": "These values are gathered from the members' own records, and the series may have further members that aren't given here. A pair of members is compared in the methods that have both. The methods disagree on it if two put it in opposite orders, each by more than any stated margin, and it's otherwise too close to tell if one is within that margin. Signs are counted likewise. A percentage is null where the mean size is within the margin. Agreement between methods doesn't show that they're right.", "quantities": [{"quantity": "shift of the named atom's line from the free molecule's, in eV", "methods_and_checks": ["Plane-wave PAW DFT in VASP 6.6.1, as the difference of total energies with and without a core hole, corrected on a surface for the hole's periodic images. Each functional takes the same structure, which r²SCAN+rVV10 in our DFT code relaxed, mostly from a learned potential's proposal. Each element's binding energies are tied to one measured line, so the functionals' agreement on their size shows little, and it's their changes between members that test them. The runs have a frozen core, and on our test molecules r²SCAN's 2p shifts of Al, Si, P and S were on average 6 to 7% larger than all-electron PySCF's, by up to 0.6 eV, and some metals' were off by as large a share or more. A small shift whose initial- and final-state parts nearly cancel can be off by a larger one. A member with unlike atoms of an element gives the sort that its note names. Unless the quantity names an element, that atom can be of another element from one member to the next, as the one that binds comes first. Outside metals each face has its own zero, its vacuum level, so a change of binding energy between faces includes that of their potentials, and spectra wouldn't show it as it stands. Members can differ in their site and coverage, and their own records have the known errors."], "members": [{"member": "HCl", "note": "2p3/2 of Cl in HCl, bonded to H, and to Ru of the surface; counted from free HCl's Cl bonded to H", "r²SCAN": -1.86, "RPBE": -2.09, "PBEsol": -1.85}, {"member": "HBr", "note": "3d5/2 of Br in HBr, bonded to H, and to Ru of the surface; counted from free HBr's Br bonded to H", "r²SCAN": -1.67, "RPBE": -1.89, "PBEsol": -1.65}, {"member": "HI", "note": "3d5/2 of I in HI, bonded to H, and to Ru of the surface; counted from free HI's I bonded to H; its sort is unchecked against measurements", "r²SCAN": -1.78, "RPBE": -2.02, "PBEsol": -1.75}], "agreement": {"margin": 0.1, "all methods": {"on_each_member's_sign": {"agree": 3, "disagree": 0}, "on_each_pair's_order": {"agree": 1, "disagree": 0, "too_close_to_tell": 2}}, "RPBE against r²SCAN": {"on_each_member's_sign": {"agree": 3, "disagree": 0}, "on_each_pair's_order": {"agree": 2, "disagree": 0, "too_close_to_tell": 1}, "mean_difference": -0.23, "mean_absolute_difference_as_percent_of_the_mean_size": 13.0, "mean_absolute_difference_in_changes_between_members_as_percent_of_their_mean_size": 10.5}, "PBEsol against r²SCAN": {"on_each_member's_sign": {"agree": 3, "disagree": 0}, "on_each_pair's_order": {"agree": 1, "disagree": 0, "too_close_to_tell": 2}, "mean_difference": 0.02, "mean_absolute_difference_as_percent_of_the_mean_size": 1.1, "mean_absolute_difference_in_changes_between_members_as_percent_of_their_mean_size": 10.5}}}, {"quantity": "shift from the substrate's own line, of a surface atom that the species has changed, in eV", "methods_and_checks": ["Plane-wave PAW DFT in VASP 6.6.1, as the difference of total energies with and without a core hole, corrected on a surface for the hole's periodic images. Each functional takes the same structure, which r²SCAN+rVV10 in our DFT code relaxed, mostly from a learned potential's proposal. Each element's binding energies are tied to one measured line, so the functionals' agreement on their size shows little, and it's their changes between members that test them. The runs have a frozen core, and on our test molecules r²SCAN's 2p shifts of Al, Si, P and S were on average 6 to 7% larger than all-electron PySCF's, by up to 0.6 eV, and some metals' were off by as large a share or more. A small shift whose initial- and final-state parts nearly cancel can be off by a larger one. A member with unlike atoms of an element gives the sort that its note names. Unless the quantity names an element, that atom can be of another element from one member to the next, as the one that binds comes first. Outside metals each face has its own zero, its vacuum level, so a change of binding energy between faces includes that of their potentials, and spectra wouldn't show it as it stands. Members can differ in their site and coverage, and their own records have the known errors."], "members": [{"member": "HCl", "note": "3d5/2 of surface Ru bonded to 9 Ru, and to Cl of the species", "r²SCAN": -0.28, "RPBE": -0.27, "PBEsol": -0.24}, {"member": "HBr", "note": "3d5/2 of surface Ru bonded to 9 Ru, and to Br of the species", "r²SCAN": -0.29, "RPBE": -0.28, "PBEsol": -0.25}, {"member": "HI", "note": "3d5/2 of surface Ru bonded to 9 Ru, and to I of the species; its sort is unchecked against measurements", "r²SCAN": -0.31, "RPBE": -0.29, "PBEsol": -0.27}], "agreement": {"margin": 0.1, "all methods": {"on_each_member's_sign": {"agree": 3, "disagree": 0}, "on_each_pair's_order": {"agree": 0, "disagree": 0, "too_close_to_tell": 3}}, "RPBE against r²SCAN": {"on_each_member's_sign": {"agree": 3, "disagree": 0}, "on_each_pair's_order": {"agree": 0, "disagree": 0, "too_close_to_tell": 3}, "mean_difference": 0.0133, "mean_absolute_difference_as_percent_of_the_mean_size": 4.5, "mean_absolute_difference_in_changes_between_members_as_percent_of_their_mean_size": null}, "PBEsol against r²SCAN": {"on_each_member's_sign": {"agree": 3, "disagree": 0}, "on_each_pair's_order": {"agree": 0, "disagree": 0, "too_close_to_tell": 3}, "mean_difference": 0.04, "mean_absolute_difference_as_percent_of_the_mean_size": 13.6, "mean_absolute_difference_in_changes_between_members_as_percent_of_their_mean_size": null}}}]}